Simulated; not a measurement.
{"formula": "Ca2GeO4", "space_group": "Pnma", "property": "point defect", "of": {"defect": "Ca on Ge's site"}, "method": {"name": "r²SCAN supercell at one k-point, searched from several starting structures in PBEsol, corrected for its size, and set against HSE06's band edges", "program": "VASP 6.6.1, with our DFT code for the band edges and the permittivity, and pydefect 0.10.1 for the correction", "known_error": "This sort of defect wasn't checked systematically, but donors' levels deeper than 0.1 eV were 0.4 eV from measured ones on average, and anion vacancies' 0.6 eV; formation energies were 0.5 eV off for Schottky and Frenkel pairs, nearly all in halides, and a like calculation of neutral oxygen vacancies was 0.8 eV off."}, "notes": ["Charges from +4 to −2 were calculated, in a supercell of 112 atoms whose images lie 12.5 Å apart. There, at one mean-value k-point, away from Γ, VASP relaxed 48 defect structures with PBEsol, and then, with r²SCAN, the best at each charge that the defect held. A relaxation stops, often at its first step in the second functional, once it is predicted to gain under 4 meV more in the first or 8 meV in the second, and that gain is counted. One that runs out of steps may have up to 50 meV left. The size correction (after Kumagai and Oba) uses a static permittivity of 7.6 to 8.1 by axis.", "The remaining notes are on the crystal's structure and ground state.", "The gap in r²SCAN is typically 20 to 30% too narrow, by our tests."], "caution": "Some of these results are doubtful; see the notes after them.", "structure": {"cell": {"a": 11.388, "b": 6.778, "c": 5.238}, "sites": [["Ca", "4a", 0, 0, 0], ["Ca", "4c", 0.2204, 0.25, 0.4922], ["Ge", "4c", 0.4039, 0.25, 0.9303], ["O", "4c", 0.0461, 0.25, 0.7124], ["O", "4c", 0.4072, 0.25, 0.2634], ["O", "8d", 0.1637, 0.5438, 0.2837]], "relaxed_in": "r²SCAN", "starting_structure": "a measured one from the Crystallography Open Database"}, "values": {"stable_charges": null, "transition_levels": null, "formation_energy_with_fermi_level_at_valence_band_top_eV": null, "formation_energy_with_fermi_level_in_mid_gap_eV": null}, "ground_state": {"method": "r²SCAN", "program": "our DFT code", "energy_above_hull_meV_per_atom": 0, "magnetic_order": "none"}, "notes_on_the_results": {"notes": ["The band edges are HSE06's, by our DFT code, 5.5 eV apart. Aligned by the mean electrostatic potential, HSE06's valence-band top lies 0.79 eV below r²SCAN's, and its conduction-band bottom 0.34 eV above r²SCAN's, whose gap is 4.33 eV with the supercell's settings. Unless it is said below, a deep level stays put while those edges move, so its depth changes by that edge's shift.", "The defect's levels aren't settled, since at a charge of 0 a run didn't finish or didn't settle.", "The study goes on without counting those runs of the defect, so none of the numbers below is settled. As the Fermi level rises through the gap, the defect's charge goes from +3 to +1, then −1, then −2. (+3/+1) lies 1.01 eV above the valence-band top and 4.45 eV below the conduction-band bottom. It takes more than one electron at once (negative U), and there the charge +2 lies 0.12 eV higher. (+1/−1) isn't settled: it comes out 1.58 eV above the valence-band top and 3.88 eV below the conduction-band bottom, but would move towards the trapped hole's level by as much as that one is too deep, divided by its change of charge. The crossing (+1/−2) doesn't depend on that, and lies 2.08 eV above the valence-band top. (−1/−2) lies 3.08 eV above the valence-band top and 2.39 eV below the conduction-band bottom: its hole traps itself on a single O (one with 4 Ca neighbours). That comes from the closed shell's own orbital, counted from the band edge, which avoids the self-interaction that spreads such a carrier. This level moves with that edge, so HSE06's shift is no part of its depth.", "At a charge of −2, it has 4 O at 2.13 to 2.22 Å, where Ge had 4 O at 1.74 to 1.78 Å. At a charge of +1, with one unpaired electron and 83% of the atoms' spin on two O, it has 4 O at 2.04 to 2.30 Å, where Ge had 4 O at 1.74 to 1.78 Å, and lies 1.2 Å off the site, and 2 O atoms have moved 0.8 Å off their sites, and two O have formed a bond of 1.53 Å. At a charge of +3, with one unpaired electron and 68% of the atoms' spin on one O, it has 7 O at 2.26 to 2.49 Å, where Ge had 4 O at 1.74 to 1.78 Å, and lies 2.2 Å off the site, and one O atom has moved 1.6 Å towards the defect's site, and two O have formed a bond of 1.42 Å. At a charge of −1 the defect has the trapped hole. 83% of its orbital is on one O. The O's 4 bonds to Ca, of 2.21 to 2.37 Å, lengthen by between 0.05 and 0.17 Å.", "Formation energy, not settled: 3.19 eV with the Fermi level in mid-gap (0.73 eV at the valence-band top and −1.93 eV at the conduction-band bottom), under the conditions of growth that favour the defect most, with chemical potentials, counted from the elements at 0 K, of −5.34 eV for Ca and −4.55 eV for Ge, in equilibrium with O₂ gas at 1000 K and 1 bar and solid CaO from the Materials Project. Under the conditions that favour it least, it costs 3.29 eV more. Where the energy is below zero, the defect would form until it had moved the Fermi level.", "At a charge of −1 the defect can capture an electron from the conduction-band bottom, which frees 2.39 eV. Its luminescence isn't settled, since its levels aren't, so these numbers are only for information. The atoms then move, by 2.7 amu^½ Å in mass-weighted distance, and give 1.03 eV to phonons, so the emission peaks at 1.36 eV. Of that relaxation, 0.31 eV is the correction for the cell's size, mostly for the ions' polarisation beyond it. The motion and its forces are only those within the cell. By the forces that set off that motion, the phonons' mean energy is 51 meV, and so the Huang–Rhys factor is 20. That makes the band 0.54 eV wide at half its height in the cold, and 0.62 eV at 300 K. The two states' parabolas cross 0.45 eV up, which is the classical barrier to capture without light. Any error in HSE06's gap passes into these energies.", "At a charge of 0 at least one starting structure didn't settle, or rearranged the whole cell, and is left out.", "At a charge of +3 it has moved so far that it is really an interstitial beside a vacancy. Only the nearest neighbours are listed, so longer bonds may be left out.", "The remaining notes are on the crystal's structure and ground state.", "Learned potentials relaxed some other structures of this formula and put them higher, and DFT didn't calculate them, so one may still be lower."]}, "run_times": {"this_property": ["Our DFT code, r²SCAN single point (28 atoms, 24 k-points): 15 s on 4 vCPUs (AMD EPYC).", "Our DFT code, HSE06 single point with band energies (28 atoms, 18 k-points, bands at 6 k-points): 3.6 min on 16 vCPUs (AMD EPYC).", "Our DFT code, r²SCAN single point with band energies (28 atoms, 64 k-points, bands at 4 k-points): 23 s on 16 vCPUs (AMD EPYC).", "Our DFT code, r²SCAN DFPT Γ-point phonons, permittivity and Born charges with their ground state (28 atoms, 24 k-points, further k-points of its own for the field's response): 71 s on 16 vCPUs (AMD EPYC).", "pydefect, finite-size charge corrections, 53 runs: 2 to 4 s each on 4 vCPUs, summing to 2.3 min.", "Its runs, timed or not, include those on the perfect crystal, and any on an element, but not those behind its hull of competing phases."]}}